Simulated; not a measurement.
{"formula": "Ti4CN3", "space_group": "R-3m", "property": "orbital make-up of the electronic states", "method": {"name": "r²SCAN, with Löwdin's projections of the states", "program": "our DFT code", "known_error": "In our tests on 61 crystals, our DFT code and VASP agreed within 0.05 eV on a centre and 1 point on a share nine times in ten, but another choice of orbitals often changes a share by 10 to 60% of itself, and typically moves a centre by 0.1 eV, or by 0.3 for an early metal's d and 0.7 for a metal's p."}, "notes": ["Our DFT code projects the states on free atoms' orbitals, made orthogonal by Löwdin's method, and our own script averages over energy, so counts and shares are approximate.", "A shell's centre is the mean energy of the middle 80% of its filled states, over all its element's atoms, and its marks are the means around their 10% and 90% points. Its count includes its share of the bonds, so a formally empty shell has one too.", "What a shell has below the lowest energy that is counted, as in the 2s bands of N, O and F, is left out, so its count can be short.", "Energies are from the Fermi level, and states are counted down to −12 eV. A shell may have gaps between its marks, so its centre is a mean and needn't be a level. Weight in a distant band can pull a mark far out, and the centre too.", "Densities of states are of both spins, and are converged to about 5%, except beside narrow peaks and in dips. Those at the Fermi level are averaged over about 0.1 eV, so beside a steep edge they take in its tail.", "The rest of the states lies in shells that aren't named, such as most elements' outer s, or in no orbital, as between the atoms. Most metals' empty p shells aren't projected on, so their neighbours' counts and shares take in part of that weight."], "values": {"filled_shells": {"Ti 3d": {"electrons_per_atom": 2.5, "centre_eV": -4.01, "lower_mark_eV": -7.0, "upper_mark_eV": -0.5}, "C 2p": {"electrons_per_atom": 3.4, "centre_eV": -3.79, "lower_mark_eV": -5.8, "upper_mark_eV": -2.2}, "N 2p": {"electrons_per_atom": 4.2, "centre_eV": -5.37, "lower_mark_eV": -7.0, "upper_mark_eV": -3.4}}, "states_at_the_fermi_level_per_eV_per_atom": 0.35, "mean_states_per_eV_per_atom_in_ranges_from_the_fermi_level": {"−1.5 to 0 eV": 0.22, "−0.3 to 0 eV": 0.35, "0 to 0.3 eV": 0.38, "0 to 1.5 eV": 0.57}, "shares_at_the_fermi_level_percent": {"Ti 3d": 83, "N 2p": 11, "C 2p": 3, "the rest": 2}, "states_at_the_fermi_level_per_eV_per_atom_of_its_element": {"Ti 3d": 0.58, "C 2p": 0.088, "N 2p": 0.11}}, "structure": {"cell": {"a": 3.008, "c": 29.523}, "sites": [["Ti", "6c", 0, 0, 0.1257], ["Ti", "6c", 0, 0, 0.3748], ["C", "3a", 0, 0, 0], ["N", "3b", 0, 0, 0.5], ["N", "6c", 0, 0, 0.2488]], "relaxed_in": "r²SCAN", "starting_structure": "a calculated one from the Materials Project"}, "ground_state": {"method": "r²SCAN", "program": "our DFT code", "energy_above_hull_meV_per_atom": 11, "magnetic_order": "none"}, "notes_on_the_results": {"notes": ["Within 1.5 eV of the Fermi level the density of states, per eV and atom and averaged over about 0.1 eV, is highest (0.87) at the upper end of that range. Within 1.5 eV of the Fermi level it is lowest (0.11) at the lower end of that range."]}, "run_times": {"this_property": ["Our DFT code, r²SCAN single point with density of states (8 atoms, 14×14×14 k-mesh, 25×25×25 k-mesh for the density of states): 18 s on 16 vCPUs (AMD EPYC)."]}}